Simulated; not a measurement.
{"formula": "KSbSe2", "space_group": "P-1", "property": "the gap and the moments in a hybrid functional", "method": {"name": "a hybrid functional, starting from the crystal as relaxed in r²SCAN+rVV10", "program": "dft", "settings": {"hybrid": "r2SCANh"}, "run_in": "r²SCANh", "as_run": ["The DFT code calculated the crystal as relaxed in r²SCAN+rVV10, with no atom moved, in r²SCANh, which has 10% exact exchange at every range, with the rest of exchange and correlation from r²SCAN."], "in_general": "Bands and any moments are made self-consistent in the hybrid from the ground state's magnetic order, with atoms held and without spin–orbit coupling. The less a crystal screens, the more exact exchange it needs. In our tests against 125 nonmagnetic solids' measured gaps, HSE06 was mostly nearer where PBE0 gave under 5 eV, which averaged 0.5 too wide. PBE0 was nearer above. Beyond 6.5 eV both fell short. The DFT code gives the levels and the moments, and our own scripts find the band edges among them."}, "notes": ["The DFT code calculated the crystal as relaxed in r²SCAN+rVV10, with no atom moved, in r²SCANh, which has 10% exact exchange at every range, with the rest of exchange and correlation from r²SCAN."], "values": {"band_gap_by_r²SCANh_in_eV": 2.17}, "structure": {"cell": {"a": 6.435, "b": 6.435, "c": 12.427, "alpha": 99.34, "beta": 99.13, "gamma": 103.32}, "sites": [["K", "2i", 0.063, 0.3236, 0.1538], ["K", "2i", 0.4125, 0.7244, 0.5868], ["Sb", "2i", 0.0772, 0.1989, 0.65], ["Sb", "2i", 0.4897, 0.7742, 0.087], ["Se", "2i", 0.0681, 0.216, 0.4066], ["Se", "2i", 0.1009, 0.2142, 0.8796], ["Se", "2i", 0.4757, 0.8155, 0.8628], ["Se", "2i", 0.493, 0.2524, 0.6753]], "relaxed_in": "r²SCAN+rVV10", "starting_structure": "a measured one from the Crystallography Open Database"}, "notes_on_the_results": {"notes": ["Band gap (r²SCANh): 2.17 eV, indirect, from the zone-boundary point k = (0, 0.5, 0) to a point near k = (−0.49, 0.15, 0.32). The least direct gap is 2.22 eV, at a point near k = (−0.48, 0.46, 0.1). r²SCAN+rVV10's own gap is 1.64 eV, and its least direct gap is 1.72 eV. Here k is in the reciprocal axes of the conventional cell."]}, "run_times": {"this_calculation": ["r²SCANh single point with band energies (16 atoms, 24 k-points, bands at 9 k-points): 44 s on 32 vCPUs (AMD EPYC)."]}}